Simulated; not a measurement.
{"formula": "Sr2Pd3Bi", "space_group": "R-3m", "property": "plasma frequency and Fermi velocity", "method": {"name": "r²SCAN", "program": "The DFT code and BoltzTraP2 26.3.1", "known_error": "In our tests on 28 metals, its plasma frequencies missed the measured ones by 13% in the median and were mostly too high, most of all in the magnets Fe and FeSn, at 1.7 and 2.6 times the measured."}, "notes": ["BoltzTraP2 interpolated the bands from 417 irreducible k-points. The sums over the Fermi surface are at 300 K, without spin–orbit coupling. The plasma frequency is Drude's, unscreened. All electrons are taken to have one mean free path λ, which isn't calculated. Correlations that make electrons heavier are left out."], "values": {"plasma_frequency_eV": 4.28, "rms_fermi_velocity_1e5_m_per_s": 6.83, "resistivity_times_mean_free_path_1e-16_ohm_m2": 19.5, "lowest_plasma_frequency_eV": 3.57, "highest_plasma_frequency_eV": 5.44, "resistivity_times_mean_free_path_along_best_axis_1e-16_ohm_m2": 13.2, "resistivity_times_mean_free_path_along_worst_axis_1e-16_ohm_m2": 25.6}, "structure": {"cell": {"a": 5.839, "c": 13.936}, "sites": [["Sr", "6c", 0, 0, 0.378], ["Pd", "9d", 0.5, 0, 0.5], ["Bi", "3a", 0, 0, 0]], "relaxed_in": "r²SCAN", "starting_structure": "a calculated one from the Alexandria database"}, "ground_state": {"method": "r²SCAN", "program": "dft", "energy_above_hull_meV_per_atom": 96, "magnetic_order": "none"}, "notes_on_the_results": {"notes": ["The plasma frequency is 3.57 eV in the ab plane and 5.44 along c, with a root mean square of 4.28. On their own k-mesh, these sums have 0.34 states per eV and atom at the Fermi level.", "The resistivity times λ is 25.6 × 10⁻¹⁶ Ω m² in the ab plane and 13.2 along c, with a harmonic mean of 19.5."]}, "run_times": {"this_property": ["r²SCAN single point with band energies, 2 runs (6 atoms, 7×7×7 k-mesh): 13 s (bands at 65 k-points) and 13 s (bands at 189 k-points) on 4 vCPUs (AMD EPYC).", "r²SCAN single point with band energies, 3 runs (6 atoms, 7×7×7 k-mesh): from 9 s (bands at 417 k-points) to 10 s (bands at 320 k-points) on 16 vCPUs, summing to 29 s.", "BoltzTraP2, band interpolation and Boltzmann transport, 3 runs (6 atoms, 5 bands): from 7 s (189 irreducible k-points) to 8 s (417 irreducible k-points) on 4 vCPUs (AMD EPYC), summing to 23 s.", "Together these used 11 vCPU-minutes."]}}